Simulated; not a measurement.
{"formula": "Ca2Co(CN)2", "space_group": "Ibam", "property": "orbital make-up of the electronic states", "method": {"name": "r²SCAN, with Löwdin's projections of the states", "program": "our DFT code", "known_error": "In our tests on 61 crystals, our DFT code and VASP agreed within 0.05 eV on a centre and 1 point on a share nine times in ten, but another choice of orbitals often changes a share by 10 to 60% of itself, and typically moves a centre by 0.1 eV, or by 0.3 for an early metal's d and 0.7 for a metal's p."}, "notes": ["Our DFT code projects the states on free atoms' orbitals, made orthogonal by Löwdin's method, and our own script averages over energy, so counts and shares are approximate.", "A shell's centre is the mean energy of the middle 80% of its filled states, over all its element's atoms, and its marks are the means around their 10% and 90% points. Its count includes its share of the bonds, so a formally empty shell has one too.", "What a shell has below the lowest energy that is counted, as in the 2s bands of N, O and F, is left out, so its count can be short.", "Energies are from the Fermi level, and states are counted down to −12 eV. A shell may have gaps between its marks, so its centre is a mean and needn't be a level. Weight in a distant band can pull a mark far out, and the centre too.", "Densities of states are of both spins, and are converged to about 5%, except beside narrow peaks and in dips. Those at the Fermi level are averaged over about 0.1 eV, so beside a steep edge they take in its tail.", "The rest of the states lies in shells that aren't named, such as most elements' outer s, or in no orbital, as between the atoms. Most metals' empty p shells aren't projected on, so their neighbours' counts and shares take in part of that weight.", "The empty d shell of Ca is projected on for the shares, and not for the counts.", "The d shell of Ca is wide enough to take in part of the neighbours' states, so its weight at the Fermi level can be too high.", "The remaining notes are on the crystal's structure and ground state.", "Without a U, r²SCAN can turn an insulating salt or complex with moments into a metal.", "r²SCAN puts the magnetic metals Cr, Fe and Co too low in energy beside many of their compounds, so this crystal's energy above the hull may be too high."], "caution": "The crystal's structure or ground state is in some doubt; see the notes after the results.", "values": {"filled_shells": {"Co 3d": {"electrons_per_atom": 7.8, "centre_eV": -2.76, "lower_mark_eV": -6.3, "upper_mark_eV": -1.3}, "C 2p": {"electrons_per_atom": 2.9, "centre_eV": -6.3, "lower_mark_eV": -9.2, "upper_mark_eV": -2.2}, "N 2p": {"electrons_per_atom": 4.2, "centre_eV": -5.66, "lower_mark_eV": -8.4, "upper_mark_eV": -2.1}}, "states_at_the_fermi_level_per_eV_per_atom": 0.26, "mean_states_per_eV_per_atom_in_ranges_from_the_fermi_level": {"−1.5 to 0 eV": 0.18, "−0.3 to 0 eV": 0.31, "0 to 0.3 eV": 0.27, "0 to 1.5 eV": 0.31}, "shares_at_the_fermi_level_percent": {"Co 3d": 46, "Ca 3d": 20, "C 2p": 15, "N 2p": 9, "the rest": 9}, "states_at_the_fermi_level_per_eV_per_atom_of_its_element": {"Ca 3d": 0.19, "Co 3d": 0.84, "C 2p": 0.14, "N 2p": 0.087}}, "structure": {"cell": {"a": 7.292, "b": 9.79, "c": 4.904}, "sites": [["Ca", "8j", 0.1594, 0.3512, 0], ["Co", "4a", 0, 0, 0.25], ["C", "8j", 0.1701, 0.0761, 0], ["N", "8j", 0.1655, 0.6245, 0]], "relaxed_in": "r²SCAN", "starting_structure": "a calculated one, made by putting other elements into a structure from the Materials Project or the Crystallography Open Database and relaxing it with the learned potential PET-OMat"}, "ground_state": {"method": "r²SCAN", "program": "our DFT code", "energy_above_hull_meV_per_atom": 9, "magnetic_order": "ferromagnetic", "kind_of_order_is_decided_in_this_method": false}, "notes_on_the_results": {"notes": ["Within 1.5 eV of the Fermi level the density of states, per eV and atom and averaged over about 0.1 eV, is highest (0.44) at the lower end of that range. Within 1.5 eV of the Fermi level it is lowest (0.013) at −0.75 eV.", "The remaining notes are on the crystal's structure and ground state.", "The magnetic order is undecided, since the lowest states are too close to rank with confidence. DFT often gives a metal weak moments that the real one lacks, so this one's may not be real."]}, "run_times": {"this_property": ["Our DFT code, r²SCAN single point with density of states, 2 runs (14 atoms, 9×9×9 k-mesh, 16×16×16 k-mesh for the density of states, spin-polarised): 3.0 to 3.8 min each on 16 vCPUs (AMD EPYC).", "Of these, the runs added for the analysis of the shells (methods run: r²SCAN) used 60 vCPU-minutes.", "Of these, the runs added for the analysis of the Fermi level (methods run: r²SCAN) used 47 vCPU-minutes.", "A calculation may also rest on runs that weren't added for it."]}}